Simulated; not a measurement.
{"formula": "Cu3PS4", "space_group": "Pmn2_1", "property": "barrier to an ion's migration", "of": {"ion": "Cu", "charge": 1, "mechanism": "vacancy", "path": "the easiest"}, "method": {"name": "r²SCAN in a supercell, on paths from nudged elastic bands in the learned potential PET-MAD", "program": "The DFT code, with UPET 0.3.1 and ASE 3.30 for the paths", "known_error": "For vacancies of singly charged cations in eleven crystals in our tests, plain r²SCAN missed measured barriers by 0.1 eV on average, and at worst by 0.3 eV."}, "notes": ["The barrier is the least energy, above the lowest form of one isolated vacancy, at which the hops that were found join into an endless path. The energy to make the vacancy, its binding to other defects, and zero-point motion are left out.", "The supercell has 64 atoms and repeats every 11.3 Å, with the crystal's lattice held. The vacancy is made by removing Cu⁺, against a uniform background charge, so no polaron goes with it.", "The potential's own values, the neighbours at the saddle and the size corrections come from structures that the learned potential PET-MAD relaxed and DFT didn't. The potential was trained on r²SCAN, and has no notion of charge.", "Each energy has its own size correction, for the strain between the defect and its periodic copies, which the potential finds in a cell of 256 atoms.", "An element's sites are numbered in the order in which the structure lists them.", "Fixed settings of the search for hops, unless a run says otherwise: BFGS relaxes the defect's forms to 0.015 eV/Å or for 150 steps, whichever comes first. A band starts with 5 to 9 images between its ends, and has springs of 1 eV/Å² and the improved tangent. FIRE moves it to 0.3 eV/Å or for 25 steps, and then, with its top image climbing and looser limits for the others, to 0.04 eV/Å or for 80 steps. A band that passes a resting place is split there. A top image that hasn't settled is then moved on its own, by BFGS. A hop is given up if its ends relax to other places, if over 0.12 eV/Å is left on its top image, or if an atom jumps over 2.2 Å between images. In a larger cell BFGS relaxes each form and saddle to 0.01 eV/Å or for 110 steps, with a saddle kept from moving along its band. Any band still running 120 minutes into the search is stopped, and so is any relaxation at 180 minutes.", "Fixed settings of DFT's correction of a hop: it takes up to 10 quasi-Newton steps, which start from the potential's force constants and move no atom over 0.2 Å. They end once the next is predicted to change the energy by under 0.02 eV, or 0.06 after the last that is allowed, and that change is added. A saddle whose first forces reach 0.15 eV/Å (rms) is also tested by a step off it, if any step is left.", "The remaining notes are on the crystal's structure and ground state.", "r²SCAN puts Cu's and Ag's filled d levels too high, so such a compound's gap is typically 0.6 to 1.1 eV too narrow, and can close."], "caution": "Some of these results are doubtful; see the notes after them.", "structure": {"cell": {"a": 7.22, "b": 6.291, "c": 6.038}, "sites": [["Cu", "2a", 0, 0.1514, 0], ["Cu", "4b", 0.2471, 0.3248, 0.4924], ["P", "2a", 0, 0.8256, 0.5027], ["S", "2a", 0, 0.1355, 0.6231], ["S", "2a", 0, 0.8213, 0.158], ["S", "4b", 0.2372, 0.668, 0.6183]], "relaxed_in": "r²SCAN", "starting_structure": "a measured one from the Crystallography Open Database"}, "values": {"barrier_eV": 0.8, "path_crosses_the_crystal": "in the ac plane", "hops_calculated_in_DFT": [{"between": "Cu2 and Cu1", "length_Å": 3.51, "direction": "along ⟨120⟩", "saddle_above_the_lowest_form_eV": 0.7}, {"between": "Cu2 and Cu2", "length_Å": 3.65, "direction": "along a", "saddle_above_the_lowest_form_eV": 0.74}, {"between": "Cu2 and Cu1", "length_Å": 3.63, "saddle_above_the_lowest_form_eV": 0.8}, {"between": "Cu2 and Cu2", "length_Å": 3.74, "saddle_above_the_lowest_form_eV": 0.82}, {"between": "Cu2 and Cu1", "length_Å": 3.71, "saddle_above_the_lowest_form_eV": 0.83}, {"between": "Cu2 and Cu1", "length_Å": 3.77, "direction": "along ⟨120⟩", "saddle_above_the_lowest_form_eV": 0.86}], "energy_above_the_lowest_form_eV": {"Cu2": 0.0, "Cu1": 0.03}, "neighbours_of_the_moving_ion": {"at_the_limiting_saddle": "2 S at 2.12 to 2.18 Å, 1 more S at 2.52 Å and 1 P at 2.76 Å", "nearest_other_atom_there": "Cu at 3.01 Å", "nearest_S_there_had_they_not_moved": "1.86 to 2.02 Å", "nearest_S_when_it_is_on_its_lattice_site": "4 at 2.28 to 2.32 Å"}, "size_correction_in_the_barrier_eV": -0.01, "by_the_learned_potential_alone": {"barrier_eV": 0.72, "energies_along_the_limiting_hop_without_size_correction_eV": [0.01, 0.16, 0.35, 0.54, 0.68, 0.74, 0.54, 0.16, 0.0], "limiting_hop_bows_by_Å": 0.5}}, "ground_state": {"method": "r²SCAN", "program": "dft", "energy_above_hull_meV_per_atom": 0, "magnetic_order": "none"}, "notes_on_the_results": {"notes": ["As the potential relaxes it, without DFT, the vacancy is lowest at Cu1. It is 0.01 eV higher at Cu2.", "For the lowest vacancy, the limiting saddle, the other form and 2 of the other saddles, DFT's energy is that of a structure which the potential relaxed and DFT didn't, since DFT's forces on it were already small.", "On the potential's vacancy and saddle, r²SCAN found forces of 0.05 eV/Å (rms), so small that the energy to be gained by relaxing was only estimated.", "Joining hops into one network in all three directions takes 0.82 eV, by a calculation that rests partly on structures which only the potential relaxed.", "In the supercell the potential has 0.74 eV for the saddle that limits its own easiest path, and on the same structures, with no atom moved, a second potential, PET-OMat, has 0.72 eV.", "The search follows a limited number of forms and hops, and can miss a lower path. Of 11 candidate hops, 9 were followed to a saddle."]}, "run_times": {"this_property": ["The learned potential PET-MAD, relaxations and nudged elastic bands for a vacancy's hops (63 atoms, at least 9 paths, minima and saddles relaxed again with 255 atoms): 4.9 min on 16 vCPUs (Intel Xeon).", "The learned potential PET-MAD, finite-difference Hessian to precondition DFT's steps, 8 runs (63 atoms): 40 to 55 s each on 4 vCPUs (AMD EPYC), summing to 6.2 min.", "r²SCAN single point, 11 runs (63 atoms, 1 k-point, charged cell): 14 to 42 s each on 4 vCPUs (Intel Xeon), summing to 5.3 min.", "Together these used 2.1 vCPU-hours."]}}